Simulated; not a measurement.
{"step": "Al(N(CH3)2)3Cl* → Al(N(CH3)2)2Cl* + N(CH3)2*", "face": "CoAl(110)", "about": "Part of a network of reactions for the thermal atomic layer deposition of CoAl on itself. The slab was cut from the crystal at rev-vdW-DF2's lattice (a = 2.839 Å), and is 6.2 Å thick, with its lowest 50% of atoms held and Al and Co outermost. It's the face that NiAl and RhAl have lowest in rev-vdW-DF2, and its surface energy is 5% above that of CoAl's own lowest, (210), at the middle of the film's range of chemical potentials. In rev-vdW-DF2's tests of this slab with Cl, CO and an adatom, a finer k-mesh than the energies' moved an energy of adsorption by up to 0.02 eV (0.8%), a wider cell (where the site was the same) by 0.006 eV (0.3%), and more held layers by 0.04 eV (1.9%), where the percentages are of those energies' mean size. The clean slab has no moment in rev-vdW-DF2, but r²SCAN+rVV10 has a magnetic state that is 41 meV an atom lower, which isn't used.", "method": "Plane-wave PAW DFT in our DFT code. rev-vdW-DF2 made the structures and vibrations, from starts that learned potentials proposed, and r²SCAN+rVV10, optB88-vdW and RPBE are single points on those structures. optB88-vdW is close kin to rev-vdW-DF2, so their agreement shows little, and RPBE has no dispersion, so it binds large fragments too weakly. A star marks what is adsorbed. Each fragment is alone in its cell on a clean face, where a film that grows is crowded and rough. Energies are electronic, with no zero-point energy unless they say so. The slab is Al56Co56, with its lowest 56 atoms held, in a cell of 1.60 nm² by 25 Å, with a dipole correction. Its k-mesh is 2×2 shifted for structures and 2×2 shifted for energies, which are extrapolated from a Gaussian smearing of 0.2 eV. Each energy had a search for lower electronic states. rev-vdW-DF2's also tested for a magnet, and the other methods have spin only where it found one. Wavenumbers are with the slab held still, so by the reduced mass the stretch of a bond to one of its atoms is too low, by up to about half where that atom is much the lighter. Reactants and products are each at their lowest found, and apart, from runs that aren't among those timed here. Atoms count as bonded within 1.22 times the sum of their covalent radii plus 0.1 Å, and hollows of different stacking aren't told apart.", "search": "The learned potential PET-MAD began 18 scans and 40 guesses with the bonds half made, and refined the lowest, which it also tried at 24 other places. Another learned potential climbed from 32 copies of the lowest tops. DFT tried 2 of the lowest paths, and a lower one may exist. Moves between sites and conformers are taken to be faster than the step. One calculator jumped between all these structures, which is the likely cause of any warning on its trajectory's energy.", "known_errors": ["Against 15 barriers of small molecules on Ru, Rh, Ir and NiAl, derived from measurements (three are those of functionals that match molecular beams, one of them RPBE), the mean absolute error was 0.41 eV (46% of the mean size) in rev-vdW-DF2, 0.50 (55%) in r²SCAN+rVV10, 0.35 (39%) in optB88-vdW and 0.16 (18%) in RPBE. On average rev-vdW-DF2 put the 7 from the gas 0.56 eV (77%) too low, the 5 splittings on the surface 0.29 eV (31%) too low and the 3 recombinations 0.28 eV (22%) too high. In rev-vdW-DF2, 29 differences between them of over 0.2 eV (0.87 on average) were 58% off, and 86% had the right sign. So rev-vdW-DF2 missed our pass mark (0.2 eV and 25%, with differences under 50% off and 85% right in sign). RPBE met it. Trends between faces are barely tested. No measured case had a halogen, a precursor or a large ligand, or was on Mo or a silicide.", "In all 26 whole reactions that were checked against tabulated enthalpies (of metal halides, carbonyls and RuO₄), all four methods put the way from the gaseous precursor to the film too far uphill, by a mean 1.6 to 1.9 eV a molecule (47% to 57% of the mean size). Their spread doesn't show this error, and how it's shared among the steps is unknown.", "A random 162 steps were searched again on PET-MAD alone, about three times as hard and from another seed. In rev-vdW-DF2 its top was over 0.1 eV lower (about 14% of a typical barrier) in 24, and that much higher in 11. Only 10 of the lower ones were converged saddles that lead to the products, and those were at most 0.5 eV lower.", "As a test of the program alone, VASP made r²SCAN+rVV10 single points on the same structures for 1099 steps of smaller fragments without spin. Its barriers differed from our DFT code's by a mean 0.004 eV (0.6% of their mean size), and by at most 0.03."], "outcome": "The top is a saddle that was converged on DFT's forces, with a negative curvature along its mode. DFT relaxations from its two sides gave the structures before and after it. Those could stop at 0.05 eV/Å, so either may be a shelf and no true minimum.", "top_above_the_reactants_eV": {"rev-vdW-DF2": 0.4, "r²SCAN+rVV10": 0.28, "optB88-vdW": 0.52, "RPBE": 0.52, "range": "0.24 eV, 56% of their mean size (0.24 eV without RPBE)"}, "reaction_energy_eV": {"rev-vdW-DF2": -0.68, "r²SCAN+rVV10": -0.52, "optB88-vdW": -0.69, "RPBE": -0.99, "range": "0.47 eV, 65% of their mean size (0.17 eV without RPBE)", "signs": "agree"}, "rates": {"about": "By transition-state theory, at kT/h over the highest in free energy of the top and the two sides, with no tunnelling, diffusion or count of equivalent paths. Where two fragments meet, a constant is per site, and is to be multiplied by both coverages. The adsorbate's atoms vibrate harmonically on a rigid slab, with imaginary modes and those under 50 cm⁻¹ raised to that, which understates the entropy of what is loosely bound.", "°C": [200, 300, 400], "forward": {"rev-vdW-DF2_zero_point_change_to_the_top_eV": -0.06, "rev-vdW-DF2_prefactor_over_the_top_at_300_°C_per_s": "1.2e+12", "log10_rate_constant_per_s": {"rev-vdW-DF2": [8.4, 9.1, 9.5], "r²SCAN+rVV10": [9.6, 10.1, 10.4], "optB88-vdW": [7.1, 8.0, 8.6], "RPBE": [7.1, 8.0, 8.6], "range": [2.5, 2.1, 1.8], "range_without_RPBE": [2.5, 2.1, 1.8]}}, "backward": {"rev-vdW-DF2_zero_point_change_to_the_top_eV": 0.02, "rev-vdW-DF2_prefactor_over_the_top_at_300_°C_per_s": "4.3e+11", "log10_rate_constant_per_s": {"rev-vdW-DF2": [0.1, 2.1, 3.5], "r²SCAN+rVV10": [2.9, 4.4, 5.5], "optB88-vdW": [-1.4, 0.9, 2.4], "RPBE": [-4.6, -1.8, 0.2], "range": [7.5, 6.2, 5.3], "range_without_RPBE": [4.3, 3.5, 3.1]}}}, "in_rev-vdW-DF2": {"apart": {"Al(N(CH3)2)3Cl*": "Al to 1 Al; N to 1 Al; N to 1 Co (×2)", "Al(N(CH3)2)2Cl*": "Al to 2 Al and 1 Co; N to 1 Al (×2)", "N(CH3)2*": "N to 1 Al and 1 Co; H to 1 Co"}, "along_the_path": {"before": {"eV_against_the_top_on_the_structures_mesh": -0.43, "parting_Al1–N6_Å": 1.93, "bonded": "Al to 1 Al; N to 1 Al; N to 1 Co (×2)"}, "top": {"eV_against_the_top_on_the_structures_mesh": 0.0, "parting_Al1–N6_Å": 2.5, "bonded": "Al to 1 Al and 2 Co; N to 1 Al and 1 Co; N to 1 Co (×2)"}, "after": {"eV_against_the_top_on_the_structures_mesh": -0.13, "parting_Al1–N6_Å": 3.23, "bonded": "Al to 1 Al and 2 Co; N to 1 Al and 1 Co; H to 1 Co; N to 1 Co (×2)"}}, "at_the_top": {"bonds_to_the_slab_Å": {"Al1–Co(s)": [2.68, 2.8], "Al1–Al(s)": [2.69], "N6–Co(s)": [2.17], "N6–Al(s)": [2.25], "N15–Co(s)": [2.07], "N24–Co(s)": [2.1]}, "own_bonds_Å": {"Al1–N6": 2.5, "C2–N6": 1.49, "N6–C7": 1.48, "Al1–N15": 1.93, "C11–N15": 1.48, "N15–C16": 1.48, "Al1–N24": 1.91, "C20–N24": 1.48, "N24–C25": 1.48, "Al1–Cl29": 2.21}, "bader_charge_e": -0.54, "bader_charges_e": {"Al1": 2.28, "C2": 0.27, "N6": -1.24, "C7": 0.27, "C11": 0.29, "N15": -1.27, "C16": 0.29, "C20": 0.28, "N24": -1.28, "C25": 0.29, "Cl29": -0.8}, "work_function_eV": {"clean": 5.01, "with_it": 4.49}, "d_band_centre_of_the_bonded_atoms_when_clean_eV": -0.72, "largest_move_of_a_slab_atom_Å": 0.32, "wavenumbers_cm-1": "80i 61 74 77 116 125 151 160 169 183 190 207 220 226 233 246 254 269 277 290 309 327 346 363 378 384 411 447 473 480 491 545 591 847 893 896 978 988 991 1043 1060 1064 1068 1084 1089 1103 1121 1125 1152 1185 1186 1313 1374 1377 1380 1395 1401 1405 1405 1410 1417 1423 1427 1431 1436 1441 1442 1449 1472 2541 2861 2871 2876 2878 2892 2909 2929 2932 2932 2943 2950 2969 2983 3000 3016 3025 3062", "structure_Å": "Al1 0.00 0.00 2.29; C2 -2.87 1.37 2.71; H3 -3.58 2.21 2.73; H4 -2.49 1.19 3.73; H5 -3.43 0.50 2.35; N6 -1.75 1.71 1.78; C7 -1.18 2.97 2.31; H8 -1.96 3.73 2.45; H9 -0.36 3.39 1.65; H10 -0.68 2.80 3.29; C11 2.24 1.70 2.77; H12 3.27 1.98 2.46; H13 2.19 1.65 3.87; H14 1.56 2.49 2.43; N15 1.89 0.38 2.18; C16 2.80 -0.58 2.84; H17 2.71 -1.59 2.43; H18 2.59 -0.61 3.93; H19 3.85 -0.26 2.71; C20 0.21 -2.81 2.77; H21 1.22 -2.83 2.34; H22 0.28 -2.64 3.86; H23 -0.21 -3.82 2.61; N24 -0.65 -1.79 2.15; C25 -1.99 -2.03 2.74; H26 -2.71 -1.25 2.45; H27 -1.92 -2.04 3.84; H28 -2.39 -3.00 2.39; Cl29 -0.25 0.36 4.45; Al(s) -0.62 1.11 -0.08; Co(s) 1.73 0.37 0.12; Co(s) -0.63 -1.39 0.08; Co(s) -2.81 2.04 -0.08"}}, "notes": ["Whatever has over nine atoms other than H is in a wider cell than the rest. Each energy is taken against its own cell's clean slab."], "doubts": ["Some of these results are doubtful; see the notes after them."], "notes_on_the_results": {"doubts": ["The top had the program's warning on its electronic state: unconfirmed nonmagnetic state."]}, "run_times": ["a search for a fragment's poses with the learned potential PET-MAD (141 atoms): 1,099 s on 16 vCPUs (Intel Xeon).", "a search for a step's saddles with the learned potential PET-MAD (141 atoms): 2,985 s on 16 vCPUs (AMD EPYC).", "rev-vdW-DF2 search for a saddle and its ends in our DFT code, with the learned potential PET-MAD choosing the steps (141 atoms): 924 s on 16 vCPUs (AMD EPYC).", "rev-vdW-DF2 relaxation of a slab in our DFT code (112 atoms): 90 s on 16 vCPUs (AMD EPYC).", "rev-vdW-DF2 single point on a slab in our DFT code, with a search for lower electronic states, 3 runs (112 to 141 atoms): 39 to 1,946 s each on 16 vCPUs (AMD EPYC).", "r²SCAN+rVV10 single point on a slab in our DFT code, with a search for lower electronic states, 2 runs (112 to 141 atoms): 203 to 229 s each on 16 vCPUs (AMD EPYC).", "optB88-vdW single point on a slab in our DFT code, with a search for lower electronic states, 2 runs (112 to 141 atoms): 59 to 102 s each on 16 vCPUs (AMD EPYC).", "RPBE single point on a slab in our DFT code, with a search for lower electronic states, 2 runs (112 to 141 atoms): 37 to 53 s each on 16 vCPUs (AMD EPYC, Intel Xeon).", "searches for saddles and their ends with a learned potential, and not DFT (141 atoms): 23 s on one shared H100.", "rev-vdW-DF2 force constants of an adsorbate by finite differences in our DFT code, 5 runs (141 atoms): 1,040 to 4,034 s each on 16 vCPUs (AMD EPYC, Intel Xeon)."]}